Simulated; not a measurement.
{"material": "amorphous In₆₁Zn₃₀Sn₉ oxide", "nominal_atomic_percent": {"In": 25.47, "O": 58.25, "Sn": 3.76, "Zn": 12.53}, "how_its_cells_were_made": "The learned potential PET-MAD-S 1.6 cooled 6 melts of about 102 atoms (starting temperature 3100 to 3400 K) at 69 to 640 K/ps, with its pressure corrected to DFT's, to 45% of their starting temperature, and then to 300 K in a few ps. VASP, in r²SCAN+rVV10 without spin, then relaxed each glass's atoms and volume at 0 K. Springs kept the hot anions from pairing. So fast a quench leaves more disorder than a real glass has, and the composition may really crystallise or unmix.", "cells": 6, "density": {"method": "The volume that VASP's r²SCAN+rVV10 gave after the learned potential's quench.", "known_error": "It was 4% from the measured density (root mean square) in 45 oxide glasses and dense films.", "g_per_cm3": 6.59}, "thermal_conductivity": {"method": "Calculated by the harmonic theory of Allen and Feldman, in r²SCAN+rVV10 without spin, by our plane-wave PAW DFT code. That relaxed each cell's atoms again at its volume, to 0.003 eV/Å, and found its force constants by perturbation theory, at 500 eV and Γ. They were interpolated to 4×4×4 wavevectors, with the long-ranged forces of the Born charges. A mode's diffusivity sums its couplings to the others by the heat flux, and we gave that sum's delta function a Gaussian's standard deviation of 0.93 to 0.98 meV, which is four spacings of the lower half of the modes. The modes have Bose–Einstein statistics, and the structure is frozen at every temperature. Anharmonicity, the long free paths of sound waves, any electrons' heat and a film's interfaces are left out.", "known_error": "It usually reads low, and it failed its check on films. For about 55 bulk oxide glasses at room temperature, it gave a median 0.8 of the measured value, and 0.65 to 1.1 for eight in ten. About a quarter of those were measured as diffusivities, which we multiplied by our own heat capacities. For 19 oxide and nitride films the median was 0.8 too, but that range was 0.5 to 1.6, and it predicted the changes between one laboratory's films no better than assuming none. In–Zn and In–Ga–Zn oxides read 0.45 to 0.75, and no oxide of Hf or Zr could be checked. Other temperatures are nearly unchecked, and the cold values can be much lower still, as Si₃N₄'s was at 100 K.", "numerical_tests": "In tests on three to fourteen oxide cells each, other k-points, a higher cutoff or HSE06 moved the value at 300 K by under 2%. Twice the atoms moved Al₂O₃'s by 2%, and SiO₂'s by −1 ± 8%. VASP's force constants, with our own sum, agreed within 3% in two cells.", "cautions": ["Some of these results are doubtful; see the notes after them."], "at_300_k_w_per_m_k": 0.803, "its_standard_error_over_the_cells": 0.02, "by_cell_at_300_k_w_per_m_k": {"1": 0.77, "2": 0.795, "3": 0.857, "4": 0.715, "5": 0.854, "6": 0.83}, "thermal_diffusivity_at_300_k_mm2_per_s": 0.314, "by_temperature_w_per_m_k": {"100 K": 0.461, "150 K": 0.601, "200 K": 0.696, "250 K": 0.76, "300 K": 0.803, "400 K": 0.855, "500 K": 0.883, "600 K": 0.899}, "notes_on_the_results": {"cautions": ["In cells 1 and 6, the Bragg reflections are near or over our limit for a glass, so there may be some crystalline order.", "In cells 3 and 4, some interpolated modes away from Γ are imaginary, and are left out."]}}, "minimum_thermal_conductivity": {"method": "Cahill and Pohl's formula, for comparison, with the speeds of sound from Voigt's averages of VASP's r²SCAN+rVV10 elastic constants. For those a learned potential proposed how the ions follow a strain.", "known_error": "For about 75 oxides and nitrides, the value at 300 K was a median 1.0 times the measured one, and 0.7 to 1.6 for eight in ten. Such cells' Young's moduli average about a fifth under the measured ones, so the speeds are probably a tenth low.", "longitudinal_and_transverse_speeds_km_per_s": [4.94, 2.44], "at_300_k_w_per_m_k": 0.89, "at_high_temperature_w_per_m_k": 0.99}, "thermodynamics": {"method": "Our harmonic sums over the same r²SCAN+rVV10 modes of our DFT code, at constant volume.", "known_error": "They weren't checked against measurements. They leave out anharmonicity, expansion, the glass transition and the configurational entropy.", "heat_capacity_j_per_g_k": {"100 K": 0.179, "150 K": 0.257, "200 K": 0.316, "250 K": 0.359, "300 K": 0.389, "400 K": 0.425, "500 K": 0.445, "600 K": 0.457}, "vibrational_entropy_at_300_k_j_per_k_and_mole_of_atoms": 22.6, "zero_point_energy_mev_per_atom": 59.7}, "vibrations": {"method": "Our sums over the same harmonic r²SCAN+rVV10 modes and Allen–Feldman diffusivities of our DFT code, with the cells pooled. A participation ratio is 1 where all atoms share a mode's energy equally.", "known_error": "They weren't checked against measurements. In four cells of various glasses, VASP's wavenumbers agreed within about 5 cm⁻¹ (root mean square). So small a cell describes the lowest band poorly, and overstates a localised mode's participation ratio.", "columns": ["per cent of the modes", "their mean diffusivity in mm²/s", "per cent of the conductivity at 300 K", "their mean participation ratio at Γ", "per cent of the infrared intensity at Γ, by the Born charges of every cell"], "by_wavenumber_per_cm": {"0 to 50": [2.1, 0.823, 6.9, 0.18, 0.3], "50 to 100": [9.9, 0.459, 18.0, 0.29, 1.3], "100 to 150": [13.0, 0.401, 20.1, 0.32, 2.2], "150 to 200": [10.1, 0.373, 14.2, 0.36, 3.6], "200 to 250": [8.4, 0.266, 8.1, 0.36, 5.2], "250 to 300": [7.1, 0.181, 4.5, 0.32, 9.6], "300 to 350": [6.5, 0.213, 4.5, 0.27, 13.5], "350 to 400": [6.6, 0.248, 5.1, 0.27, 18.7], "400 to 450": [7.0, 0.271, 5.4, 0.27, 17.0], "450 to 500": [7.2, 0.264, 5.0, 0.27, 11.1], "500 to 550": [6.6, 0.234, 3.7, 0.26, 6.4], "550 to 600": [6.3, 0.19, 2.6, 0.22, 5.1], "600 to 650": [5.1, 0.133, 1.3, 0.14, 3.1], "650 to 700": [2.5, 0.057, 0.3, 0.06, 1.6], "700 to 750": [1.3, 0.038, 0.1, 0.03, 1.2], "750 to 800": [0.1, 0.008, 0.0, 0.02, 0.1], "800 to 850": [0.1, 0.004, 0.0, 0.01, 0.1]}}, "dielectric_response": {"method": "Perturbation theory in r²SCAN+rVV10 by our DFT code, on a shifted 2×2×2 mesh, with the ions' part from the harmonic modes at Γ. One soft mode can dominate that part in a cell, so these are medians over every cell.", "known_error": "These weren't themselves checked against measurements. In 356 oxide cells both constants were a median 2% above those of a method in VASP, whose static constant erred by about 25% against measured oxides. That one was 1.6 to 1.8 times too high for five of nine films with much La or Zr, and only 0.4 to 0.6 of the four highest measured constants, those of Nb₂O₅, SrTa₂O₆, LaLuO₃ and a bismuth borate.", "electronic_dielectric_constant": 4.53, "static_dielectric_constant": 16.2, "mean_born_charges_e": {"In": 3.26, "O": -2.14, "Sn": 3.99, "Zn": 2.18}}, "notes_on_the_results": {"remarks": ["2 of the 6 melts showed Bragg peaks at first, and ended amorphous only when cooled again, faster."]}, "run_times": ["r²SCAN+rVV10 relaxation, perturbation theory with a field and Allen–Feldman sums in our DFT code, 6 runs (100 to 103 atoms): 620 to 880 s each on 16 vCPUs (AMD EPYC, Intel Xeon)."]}